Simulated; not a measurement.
{"reaction": "[Cr(C₆H₄O₂)(H₂O)₄]⁺ + C₆H₄O₂²⁻ ⇌ [Cr(C₆H₄O₂)₂(H₂O)₂]⁻ + 2 H₂O", "what": "Binding of C₆H₄O₂²⁻, to give Cr(III) with 2 × catecholate, at a net charge of −1", "ligand": {"name": "catecholate", "as_a_neutral_molecule": "C₆H₆O₂", "SMILES_without_its_movable_protons,_and_with_its_donors_numbered": "[O-:1]c1ccccc1[O-:2]"}, "about": "An equilibrium in water at 25 °C and infinite dilution, of the sort that decides what wet etches, cleans and polishes dissolve and keep in solution. A complex here has one central atom, and is given in its lowest form found, with whatever number of bound waters that has. Ions and ligands are crossed to fill series, so many of these species would really precipitate, polymerise or react further, or form too slowly to be seen, and none of that is considered.", "series": ["Binding of C₆H₄O₂²⁻, to give M(III) with 2 × catecholate, at a net charge of −1", "Binding of L, with a charge of −2, to give Cr(III) with 2 × L, at a net charge of −1", "Binding of C₆H₄O₂²⁻, to give Cr(III) with n × catecholate, at a net charge of +3 − 2n"], "method": {"solvent": "There are two models of the water, both inside a continuum. The fuller one gives each solute 12 explicit outer waters, beyond any that are bound to its centre. The other has no outer waters. The continuum has no hydrogen bonds, and hydrates small or highly charged ions too weakly, so without outer waters a reaction that neutralises charge is often too favourable by many powers of ten.", "structures": "The learned potential OrbMol-v2, with a cheap continuum and corrections from DFT, searched the number of bound waters, the donors, the protons' places, the shape and the conformation. The lowest forms were then relaxed in B3LYP-D4 by PySCF, in C-PCM water with SMD's radii, with def2-SVP on H to F, def2-TZVP on heavier atoms (less the main groups' f functions), and diffuse functions on N, chalcogens and halogens. They were ranked by their free energy in ωB97M-V, the main method, less 8 kJ/mol for each bound water, which is our estimate of its gain from outer waters. The lowest was given outer waters, as were any close second and any likely form with one or two more bound waters, which may last only among outer ones. The lowest of those was then taken, by that method and the potential's vibrations, or by DFT's own where those were in doubt. It's used in every method. The model with no outer waters uses the form from which that cluster was begun, which needn't be its own lowest. Except under its clusters, a species is described below as it is with no outer waters.", "outer_waters": "The learned potential searched about 250 arrangements of the outer waters on that form, and B3LYP-D4 relaxed the whole of the likeliest cluster in which the solute keeps its protons and ligands. Its vibrations are from one-sided differences of DFT's forces, less the potential's estimate of their anharmonic error. A solute X has the chemical potential of X(H₂O)₁₂, less that of (H₂O)₁₂ at a twelfth of the liquid's concentration. One minimum so stands for the liquid's many arrangements. Bound waters may come off as it relaxes, which leaves more than 12 outer ones, and those further ones are subtracted at water's own chemical potential. The solute's conformation isn't searched again among the waters, so it may keep an inner hydrogen bond that they would really open. A free ligand, or an ion with only water's ligands, usually has the mean of two or three independent searches. Any CCSD(T) value with outer waters is ωB97M-V's, plus what CCSD(T) changes in the reaction without them, in which each proton is for this counted as H₃O⁺ less H₂O. There is none if a species has another form among the waters.", "free_energies": "All methods share the terms for nuclear motion: a rigid rotor with B3LYP-D4's unscaled harmonic vibrations, from differences of its forces, with Grimme's free-rotor entropy for modes under about 100 cm⁻¹. Small imaginary wavenumbers, which waters' nearly free turns often give, count as real. The terms include the spin's multiplicity and the symmetry number, which for a complex and its clusters is that of its donors on the nearest ideal polyhedron, halved if it's chiral and its ligand isn't. A linear complex has the whole molecule's, if that is larger. Other forms, conformers and orbital degeneracy aren't counted. Solutes are at 1 mol/L, and water is the pure liquid.", "stand_ins": "So it searched again, with a closed-shell element standing in for the centre, for the forms and outer waters of [Cr(C₆H₄O₂)₂(H₂O)₂]⁻. DFT relaxed both results with the real element, and the second was taken if it was clearly lower or a new form.", "energies": "Final energies are single points by PySCF, in the def2-TZVPD basis with density fitting, in SMD's continuum of water at 25 °C, with SMD18's radii for Br and I and at least 2 Å for each metal. Elements past Kr have def2's scalar-relativistic core potentials, and there is no other relativity, no spin–orbit coupling and no counterpoise correction. The second continuum is C-PCM, with 1.2 times the van der Waals radii (1.32 Å for H, and at least 2.4 Å for metals) and no surface tensions. The values in a vacuum are on the same structures. There most ions with two or more negative charges don't bind their last electrons, which only the basis holds in. Open shells are unrestricted. Several fillings of the centre's open shell were tried where its levels lie close. ", "water": "With outer waters, a water molecule's chemical potential is the step from (H₂O)₁₂ to (H₂O)₁₃, by the means of about 16 searches of each. Without them, it's that of one molecule in the continuum, at 55.34 mol/L.", "properties": "Charges, spins and Wiberg's bond orders are of ωB97M-V's orbitals in SMD, in intrinsic atomic orbitals that are built on the free atoms' Hartree–Fock orbitals. The frontier levels are that calculation's too, where the lowest empty one is often a diffuse state, and the dipole is about the centre of mass.", "tests": "Of 464 species that were searched again with twice the starts, 13 came out over 14 kJ/mol lower with outer waters, which is 2.5 powers of ten in a constant, and 13 as much higher. The largest fall was 25 kJ/mol. Of 925 searches of outer waters on ions that had several, 1 ended over 25 kJ/mol above their middle one, or the lower of two. Such a stray is left out, but wouldn't be noticed in a complex with a ligand, which nearly always has only one. In 189 reactions with no outer waters, ωB97M-V/def2-QZVPPD was 2.9 kJ/mol from the main method on average (4.2% of their free energies' mean size). In 189 reactions with no outer waters, ωB97M-V by Psi4 was 0.9 kJ/mol from the main method on average (1.3% of their free energies' mean size).", "runs": "The runs below include those on rival forms, whose warnings needn't apply to the forms that are used."}, "results": [{"model": "with 12 outer waters", "equation": "[Cr(C₆H₄O₂)(H₂O)₄]⁺ + C₆H₄O₂²⁻ ⇌ [Cr(C₆H₄O₂)₂(H₂O)₂]⁻ + 2 H₂O", "known_error": "Against 553 binding constants that were measured, or follow from measured constants, ωB97M-V's values with 12 outer waters were 2.5 powers of ten off on average (50% of their mean size), with a mean error of +1.8. The other methods' average misses were: PBE0-D3(BJ) 3.3, r²SCAN-D4 2.9, CCSD(T) 2.5 (on 131). Between like-charged cases that differ only in the ion or the ligand, the 2741 changes were off by 67% of their measured mean size, and 92% of the 1754 of a power of ten or more had the right sign. Within one oxidation state, the 2708 changes were off by 67% of their measured mean size, and 92% of the 1736 of a power of ten or more had the right sign. The check of ωB97M-V, whose marks were 2 powers of ten, 50% and 85%, was missed. For the 172 with a ligand that we class, like this one, as binding by two donors, the mean error was +2.3, with a standard deviation of 1.8. For the 7 with this case's charges, the mean error was +0.3, with a standard deviation of 2.8. For the 16 with this ion, the mean error was +0.8, with a standard deviation of 3.0. For the 9 with this ligand, the mean error was +2.7, with a standard deviation of 2.2.", "scatter": "Independent searches of one solute's outer waters scatter by about 6 kJ/mol, which here is a standard deviation of about 1.5 in the value.", "log₁₀ K of binding": {"ωB97M-V": 18.7, "PBE0-D3(BJ)": 17.7, "r²SCAN-D4": 16.4}, "agreement": "The 3 methods agree in sign, and span 2.3, or 12% of ωB97M-V's value. They share the structures and the model of the water, whose errors aren't in that spread."}, {"model": "with no outer waters", "equation": "[Cr(C₆H₄O₂)(H₂O)₄]⁺ + C₆H₄O₂²⁻ ⇌ [Cr(C₆H₄O₂)₂(H₂O)₂]⁻ + 2 H₂O", "known_error": "Against 553 binding constants that were measured, or follow from measured constants, ωB97M-V's values with no outer waters were 9.3 powers of ten off on average (185% of their mean size), with a mean error of +9.3. The other methods' average misses were: PBE0-D3(BJ) 10.0, r²SCAN-D4 10.1, LC-ωPBE-D3(BJ) 10.4, CCSD(T) 9.1 (on 188). Between like-charged cases that differ only in the ion or the ligand, the 2741 changes were off by 121% of their measured mean size, and 93% of the 1754 of a power of ten or more had the right sign. Within one oxidation state, the 2708 changes were off by 120% of their measured mean size, and 93% of the 1736 of a power of ten or more had the right sign. The check of ωB97M-V, whose marks were 2 powers of ten, 50% and 85%, was missed. For the 172 with a ligand that we class, like this one, as binding by two donors, the mean error was +9.8, with a standard deviation of 4.6. For the 7 with this case's charges, the mean error was +9.1, with a standard deviation of 3.3. For the 16 with this ion, the mean error was +14.1, with a standard deviation of 9.2. For the 9 with this ligand, the mean error was +15.7, with a standard deviation of 6.3.", "log₁₀ K of binding": {"ωB97M-V": 31.4, "PBE0-D3(BJ)": 31.0, "r²SCAN-D4": 31.1, "LC-ωPBE-D3(BJ)": 32.0}, "agreement": "The 4 methods agree in sign, and span 1.0, or 3% of ωB97M-V's value. They share the structures and the model of the water, whose errors aren't in that spread.", "in_another_continuum": {"ωB97M-V in C-PCM": 40.9}}], "free_energy's_parts_kJ_per_mol": {"ωB97M-V energy in a vacuum": -1109.9, "ωB97M-V SMD solvation": 937.6, "B3LYP-D4 nuclear motion, with spin and symmetry": -6.8, "total with no outer waters": -179.1, "ωB97M-V change to the model with outer waters": 72.6, "total with 12 outer waters": -106.6}, "species": [{"species": "[Cr(C₆H₄O₂)(H₂O)₄]⁺", "spin": "quartet", "spins_tried": ["quartet"], "ωB97M-V_⟨S²⟩": 3.768, "coordination_number": 6, "shape": "octahedral", "opposite_each_other": ["H₂O and H₂O", "H₂O and phenolic O of C₆H₄O₂", "H₂O and phenolic O of C₆H₄O₂"], "bonds_to_the_centre": [{"donor": "phenolic O of C₆H₄O₂", "B3LYP-D4_lengths_Å": [1.899, 1.9], "ωB97M-V_bond_orders": [0.58, 0.58]}, {"donor": "H₂O", "B3LYP-D4_lengths_Å": [2.044, 2.045, 2.067, 2.076], "ωB97M-V_bond_orders": [0.31, 0.31, 0.27, 0.26]}], "ωB97M-V_charges_e": {"Cr": 1.53, "C₆H₄O₂": -1.22, "H₂O, on average": 0.17}, "ωB97M-V_spin_on_the_centre": 2.9, "most_positive_proton": {"on": "O", "ωB97M-V_charge_e": 0.445, "B3LYP-D4_bond_length_Å": 0.972}, "ωB97M-V_levels_eV": {"highest filled": -7.617, "lowest empty": 0.444}, "ωB97M-V_dipole_D": 18.82, "ωB97M-V_SMD_solvation_energy_kJ_per_mol": -393.7, "B3LYP-D4_zero_point_energy_kJ_per_mol": 492.1, "symmetry_number": 2, "searched": {"relaxations by the learned potential": 528, "constitutions ranked by DFT": 36, "forms that DFT began to relax": 14}, "its_clusters_with_outer_waters": [{"hydrogen_bonds_given_to_the_outer_waters": 8, "hydrogen_bonds_taken_from_them": 5, "ωB97M-V_charge_on_them_e": 0.39, "B3LYP-D4_bonds_to_the_centre_Å": {"phenolic O of C₆H₄O₂": [1.95, 1.952], "H₂O": [2.006, 2.015, 2.034, 2.049]}, "ωB97M-V_chemical_potential_less_that_with_no_outer_waters_kJ_per_mol": -52.8}]}, {"species": "C₆H₄O₂²⁻", "spin": "singlet", "ωB97M-V_most_negative_donor's_charge_e": -0.92, "ωB97M-V_levels_eV": {"highest filled": -6.271, "lowest empty": 1.374}, "ωB97M-V_dipole_D": 12.17, "ωB97M-V_SMD_solvation_energy_kJ_per_mol": -926.7, "B3LYP-D4_zero_point_energy_kJ_per_mol": 218.0, "symmetry_number": 2, "searched": {"relaxations by the learned potential": 132, "constitutions ranked by DFT": 1, "forms that DFT began to relax": 3}, "its_clusters_with_outer_waters": [{"hydrogen_bonds_given_to_the_outer_waters": 0, "hydrogen_bonds_taken_from_them": 6, "ωB97M-V_charge_on_them_e": -0.68, "ωB97M-V_chemical_potential_less_that_with_no_outer_waters_kJ_per_mol": -67.7}, {"hydrogen_bonds_given_to_the_outer_waters": 0, "hydrogen_bonds_taken_from_them": 6, "ωB97M-V_charge_on_them_e": -0.68, "ωB97M-V_chemical_potential_less_that_with_no_outer_waters_kJ_per_mol": -67.4}, {"hydrogen_bonds_given_to_the_outer_waters": 0, "hydrogen_bonds_taken_from_them": 6, "ωB97M-V_charge_on_them_e": -0.65, "ωB97M-V_chemical_potential_less_that_with_no_outer_waters_kJ_per_mol": -65.4}]}, {"species": "[Cr(C₆H₄O₂)₂(H₂O)₂]⁻", "spin": "quartet", "spins_tried": ["quartet"], "ωB97M-V_⟨S²⟩": 3.768, "coordination_number": 6, "shape": "octahedral", "opposite_each_other": ["H₂O and phenolic O of C₆H₄O₂", "H₂O and phenolic O of C₆H₄O₂", "phenolic O of C₆H₄O₂ and phenolic O of C₆H₄O₂"], "bonds_to_the_centre": [{"donor": "phenolic O of C₆H₄O₂", "B3LYP-D4_lengths_Å": [1.938, 1.941, 1.962, 1.962], "ωB97M-V_bond_orders": [0.5, 0.5, 0.44, 0.44]}, {"donor": "H₂O", "B3LYP-D4_lengths_Å": [2.112, 2.121], "ωB97M-V_bond_orders": [0.24, 0.23]}], "ωB97M-V_charges_e": {"Cr": 1.47, "C₆H₄O₂, on average": -1.37, "H₂O, on average": 0.14}, "ωB97M-V_spin_on_the_centre": 2.89, "most_positive_proton": {"on": "O", "ωB97M-V_charge_e": 0.436, "B3LYP-D4_bond_length_Å": 0.972}, "ωB97M-V_levels_eV": {"highest filled": -7.189, "lowest empty": 0.722}, "ωB97M-V_dipole_D": 9.64, "ωB97M-V_SMD_solvation_energy_kJ_per_mol": -321.2, "B3LYP-D4_zero_point_energy_kJ_per_mol": 587.4, "symmetry_number": 1.0, "searched": {"relaxations by the learned potential": 528, "constitutions ranked by DFT": 51, "forms that DFT began to relax": 18}, "other_forms": [{"form": "[Cr(C₆H₄O₂)(C₆H₅O₂)(OH)(H₂O)₂]⁻", "spin": "quartet", "shape": "octahedral", "donors": {"phenolic O of C₆H₄O₂": 2, "phenolic O of C₆H₅O₂": 1, "H₂O": 2, "OH": 1}, "the_ligands'_movable_protons_are_on": {"phenolic O": 1}, "free_energy_above_it_with_no_outer_waters_kJ_per_mol": {"ωB97M-V": 31.2, "PBE0-D3(BJ)": 33.4, "r²SCAN-D4": 33.2, "LC-ωPBE-D3(BJ)": 34.4}}], "B3LYP-D4_harmonic_wavenumbers_cm⁻¹": "24 40 82 82 94 117 140 144 156 177 182 223 231 249 284 292 320 331 350 365 376 468 469 487 494 502 526 547 549 581 582 624 629 632 638 644 647 754 754 763 763 808 812 866 867 870 870 937 937 980 980 1038 1038 1104 1104 1142 1142 1220 1221 1273 1282 1282 1286 1368 1369 1472 1472 1508 1513 1579 1582 1618 1618 1620 1621 3162 3162 3168 3168 3176 3177 3188 3188 3740 3741 3814 3816", "B3LYP-D4_atoms_Å": "Cr 0.000 0.000 0.000; O -1.245 0.491 -1.434; C -1.616 -0.589 -2.144; C -2.479 -0.546 -3.245; C -2.813 -1.730 -3.927; C -2.285 -2.955 -3.509; C -1.416 -3.011 -2.405; C -1.079 -1.840 -1.718; O -0.259 -1.807 -0.650; H -2.886 0.418 -3.563; H -3.488 -1.686 -4.786; H -2.544 -3.875 -4.040; H -0.997 -3.963 -2.069; O 1.592 0.345 -1.055; C 2.718 0.070 -0.372; C 4.005 0.197 -0.905; C 5.128 -0.111 -0.116; C 4.963 -0.547 1.201; C 3.674 -0.680 1.747; C 2.549 -0.375 0.972; O 1.281 -0.471 1.410; H 4.122 0.539 -1.938; H 6.130 -0.007 -0.540; H 5.836 -0.787 1.814; H 3.533 -1.020 2.777; O -0.043 1.987 0.714; O -1.601 -0.323 1.353; H 0.783 2.275 1.137; H -0.232 2.652 0.031; H -2.234 -0.994 1.048; H -2.133 0.466 1.548", "its_clusters_with_outer_waters": [{"hydrogen_bonds_given_to_the_outer_waters": 4, "hydrogen_bonds_taken_from_them": 7, "ωB97M-V_charge_on_them_e": -0.22, "B3LYP-D4_bonds_to_the_centre_Å": {"phenolic O of C₆H₄O₂": [1.96, 1.973, 1.973, 1.984], "H₂O": [2.033, 2.058]}, "ωB97M-V_chemical_potential_less_that_with_no_outer_waters_kJ_per_mol": -65.1}], "the_first_cluster's_B3LYP-D4_atoms_Å": "Cr 0.000 0.000 0.000; O -1.314 0.251 -1.465; C -1.703 -0.938 -1.988; C -2.531 -1.057 -3.108; C -2.890 -2.331 -3.578; C -2.425 -3.478 -2.928; C -1.597 -3.366 -1.800; C -1.236 -2.101 -1.327; O -0.458 -1.904 -0.238; H -2.891 -0.153 -3.605; H -3.536 -2.419 -4.455; H -2.705 -4.469 -3.295; H -1.230 -4.254 -1.279; O 1.528 -0.150 -1.218; C 2.683 -0.355 -0.554; C 3.931 -0.467 -1.178; C 5.087 -0.662 -0.404; C 4.998 -0.747 0.988; C 3.749 -0.642 1.623; C 2.595 -0.451 0.859; O 1.355 -0.347 1.391; H 3.990 -0.397 -2.267; H 6.057 -0.747 -0.899; H 5.899 -0.896 1.589; H 3.663 -0.707 2.710; O 0.317 1.996 0.225; O -1.489 0.132 1.415; H 1.193 2.297 0.581; H -0.012 2.705 -0.383; H -1.617 -0.711 1.915; H -1.462 0.892 2.052; O 1.510 -3.666 0.351; H 0.798 -3.027 0.082; H 2.336 -3.210 0.127; O 1.750 1.288 -3.458; H 1.930 0.672 -4.184; H 1.685 0.717 -2.642; O 1.217 1.477 3.401; H 0.326 1.866 3.283; H 1.242 0.741 2.738; O -1.609 -2.476 2.182; H -0.763 -2.588 2.673; H -1.290 -2.466 1.248; O -0.836 2.151 -3.281; H 0.102 1.914 -3.487; H -1.090 1.447 -2.623; O -2.513 3.701 0.766; H -2.957 2.949 0.300; H -1.832 3.978 0.120; O -1.431 2.393 2.884; H -1.803 2.949 2.145; H -2.061 2.472 3.616; O 2.597 2.810 1.430; H 2.219 2.427 2.260; H 3.302 2.191 1.180; O 1.078 -2.572 2.969; H 1.294 -3.166 2.220; H 1.153 -1.687 2.535; O -3.546 1.611 -0.706; H -2.727 1.116 -0.963; H -4.053 0.984 -0.169; O -2.463 1.970 -5.486; H -1.869 2.050 -4.699; H -2.528 2.870 -5.837; O -0.619 3.988 -1.340; H -0.716 3.424 -2.156; H 0.060 4.647 -1.546"}], "run_times": ["a search by a learned potential (OrbMol-v2, with a cheap continuum), with single points by B3LYP-D4 in C-PCM water in PySCF, 3 runs (3 to 28 atoms): 18 to 788 s each on 8 vCPUs (AMD EPYC).", "relaxation of the likeliest forms by B3LYP-D4 in C-PCM water, in PySCF, 4 runs (28 to 37 atoms): 1,266 to 3,477 s each on 16 vCPUs (AMD EPYC, Intel Xeon).", "a search by a learned potential (OrbMol-v2, with a cheap continuum), with single points and forces by B3LYP-D4 in C-PCM water in PySCF, 2 runs (28 atoms): 1,193 to 1,234 s each on 8 vCPUs (AMD EPYC).", "relaxation of the likeliest forms by B3LYP-D4 in C-PCM water, in PySCF, 2 runs (3 to 12 atoms): 17 to 85 s each on 4 vCPUs (AMD EPYC).", "vibrations by B3LYP-D4 in C-PCM water, in PySCF, 2 runs (3 to 12 atoms): 5 to 221 s each on 4 vCPUs (AMD EPYC).", "def2-TZVPD single points in PySCF, in four functionals in SMD water, and in ωB97M-V also in C-PCM and a vacuum, 5 runs (3 to 25 atoms): 11 to 1,385 s each on 4 vCPUs (AMD EPYC).", "def2-TZVPD single points in PySCF, in four functionals in SMD water, and in ωB97M-V also in C-PCM and a vacuum, 3 runs (28 to 31 atoms): 1,168 to 2,031 s each on 8 vCPUs (AMD EPYC).", "vibrations by B3LYP-D4 in C-PCM water, in PySCF (25 atoms): 1,069 s on 16 vCPUs (AMD EPYC).", "a search of outer waters by a learned potential (OrbMol-v2, with a cheap continuum), 5 runs (48 to 67 atoms): 1,015 to 2,543 s each on 32 vCPUs (AMD EPYC).", "relaxation with outer waters by B3LYP-D4 in C-PCM water, in PySCF, 3 runs (61 to 67 atoms): 1,068 to 2,074 s each on 32 vCPUs (AMD EPYC, Intel Xeon).", "vibrations with outer waters by B3LYP-D4 in C-PCM water, in PySCF, 18 runs (48 to 67 atoms): 985 to 5,548 s each on 32 vCPUs (AMD EPYC, Intel Xeon).", "def2-TZVPD single points in PySCF, in three functionals in SMD water (61 atoms): 2,319 s on 32 vCPUs (AMD EPYC).", "relaxation with outer waters by B3LYP-D4 in C-PCM water, in PySCF, 3 runs (48 atoms): 545 to 1,096 s each on 16 vCPUs (AMD EPYC).", "def2-TZVPD single points in PySCF, in three functionals in SMD water, 3 runs (48 atoms): 778 to 1,150 s each on 16 vCPUs (AMD EPYC, Intel Xeon).", "a search by a learned potential (OrbMol-v2, with a cheap continuum), with single points and forces by B3LYP-D4 in C-PCM water in PySCF (37 atoms): 2,904 s on 16 vCPUs (AMD EPYC).", "a search by a learned potential (OrbMol-v2, with a cheap continuum and a closed-shell stand-in for the centre), with single points and forces by B3LYP-D4 in C-PCM water in PySCF (37 atoms): 3,085 s on 16 vCPUs (AMD EPYC).", "def2-TZVPD single points in PySCF, in four functionals in SMD water, and in ωB97M-V also in C-PCM and a vacuum, 2 runs (34 atoms): 1,207 to 1,278 s each on 16 vCPUs (AMD EPYC).", "vibrations by B3LYP-D4 in C-PCM water, in PySCF, 3 runs (31 to 34 atoms): 954 to 1,399 s each on 32 vCPUs (AMD EPYC, Intel Xeon).", "a search of outer waters by a learned potential (OrbMol-v2, with a cheap continuum), with a closed-shell stand-in for the centre (67 atoms): 1,500 s on 32 vCPUs (Intel Xeon).", "def2-TZVPD single points in PySCF, in three functionals in SMD water (67 atoms): 1,921 s on 60 vCPUs (AMD EPYC)."]}